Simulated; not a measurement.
{"formula": "Ag4AuGa4", "space_group": "I4/mmm", "property": "Bader charges", "method": {"name": "r²SCAN, with Bader's analysis of the density", "program": "our DFT code", "known_error": "In our tests on over 100 crystals, our DFT code's and VASP's mean charges of an element differed by 0.01 e in the median, and by about 0.3 e at most, in perchlorates, where our DFT code's match a calculation with all the electrons."}, "notes": ["A Bader charge is not an oxidation state: in a salt it's usually smaller, and in an alloy it also counts how the atoms share the space.", "Our own script averages the atoms' charges, and gives any maximum of the density on a bond between two like atoms of a non-metal or metalloid to those atoms.", "Electrons between the atoms, as in an electride, count as an atom's unless the density has a maximum there.", "The values leave out spin–orbit coupling."], "structure": {"cell": {"a": 8.687, "c": 4.066}, "sites": [["Ag", "8h", 0.3314, 0.3314, 0], ["Au", "2a", 0, 0, 0], ["Ga", "8i", 0.3332, 0, 0]], "relaxed_in": "r²SCAN", "starting_structure": "a calculated one from the Alexandria database"}, "values": {"mean_charges_e": {"Ag": -0.04, "Au": -0.49, "Ga": 0.16}, "mean_basin_volumes_Å3": {"Ag": 17.2, "Au": 20.4, "Ga": 16.1}}, "ground_state": {"method": "r²SCAN", "program": "our DFT code", "energy_above_hull_meV_per_atom": 106, "magnetic_order": "none"}, "run_times": {"this_property": ["Our DFT code, r²SCAN single point with Bader charges (9 atoms, 648 k-points): 31 s on 4 vCPUs (Intel Xeon)."]}}